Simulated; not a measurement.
{"formula": "RuS2", "space_group": "Pa-3", "property": "the formation energy and the cohesive energy", "method": {"name": "the RPA on formation and cohesion, starting from the crystal as relaxed in r²SCAN", "program": "VASP 6.6.1", "as_run": ["VASP calculated the energy by the RPA, with exact exchange, on r²SCAN's orbitals, for the structure that r²SCAN relaxed, and moved no atom."], "by_quantity": ["formation energy, cohesive energy: RPA"], "in_general": "Exact exchange plus correlation in the random-phase approximation (RPA), on r²SCAN's orbitals, for the relaxed crystal, its elements and most free atoms, without vibrations. It takes metals and magnets. In our tests it missed 41 measured formation enthalpies by 0.05 eV per atom on average, and r²SCAN by 0.07. Twelve light insulators' cohesive energies were 0.1 to 0.4 eV per atom below the measurements in Goldzak et al. (2022). VASP gives the exchange and correlation energies. In a second check, our DFT code repeats them for the crystal and most elements, but no free atom. Our own scripts combine and extrapolate runs with several cutoffs, k-meshes, boxes and frozen cores.", "caveats": ["The error is judged from the changes with the k-mesh and from tests against a second program. The cohesive energy's error also has an allowance for the free atoms, which is largest, and partly a guess, for an open d shell. Both errors leave out the RPA's own error.", "The RPA's orbitals, r²SCAN's and not PBEsol's, were chosen here partly because they matched measured energies and volumes slightly better, in tests that may have included this crystal."]}, "notes": ["VASP calculated the energy by the RPA, with exact exchange, on r²SCAN's orbitals, for the structure that r²SCAN relaxed, and moved no atom.", "The error is judged from the changes with the k-mesh and from tests against a second program. The cohesive energy's error also has an allowance for the free atoms, which is largest, and partly a guess, for an open d shell. Both errors leave out the RPA's own error. Between two forms of one formula the elements cancel, which usually leaves an error of 0.01 to 0.025 eV per atom. The calculations went as far as 64 k-points for RuS₂."], "values": {"formation_energy_by_the_RPA_in_eV_per_atom": -0.66, "cohesive_energy_by_the_RPA_in_eV_per_atom": 4.68}, "structure": {"cell": {"a": 5.632}, "sites": [["Ru", "4a", 0, 0, 0], ["S", "8c", 0.3878, 0.3878, 0.3878]], "relaxed_in": "r²SCAN", "starting_structure": "a measured one from the Crystallography Open Database"}, "notes_on_the_results": {"notes": ["Formation energy by the RPA: −0.66 ± 0.03 eV per atom, from hcp Ru (space group P6_3/mmc) and orthorhombic S₈ (space group Fddd), whose energies were found beforehand. That form of S is over our size limit for this set-up of the RPA, so its energy is taken as that of rhombohedral S₆ (space group R-3), less the 40 meV per atom by which r²SCAN+rVV10 puts that above it. Solid Ru and S are as r²SCAN+rVV10 relaxed them.", "r²SCAN itself gives a formation energy of −0.703 eV per atom.", "Cohesive energy by the RPA: 4.68 ± 0.10 eV per atom, from free atoms, without zero-point motion. For comparison, it gives 6.6 ± 0.3 for hcp Ru and 2.73 for orthorhombic S₈, in eV per atom.", "r²SCAN itself gives a cohesive energy of 4.77 eV per atom. On the same structure as the RPA, exact exchange alone gives 0.9 eV per atom."], "on_the_method": {"uncertainty_of_the_calculation": {"formation energy": "0.03 eV per atom", "cohesive energy": "0.1 eV per atom"}}}, "run_times": {"this_calculation": ["Choice of k-meshes: 1 s on 4 vCPUs (AMD EPYC).", "VASP, r²SCAN ground state, 4 runs (12 atoms): from 18 s (3×3×3 k-mesh) to 57 s (6×6×6 k-mesh) on 16 vCPUs, summing to 2.1 min.", "VASP, RPA@r²SCAN total energy with its ground state (12 atoms, 2×2×2 k-mesh, 460 eV cutoff, all bands, 307 eV response cutoff): 69 min on 32 vCPUs (AMD EPYC).", "VASP, RPA@r²SCAN total energy at reduced cutoffs with its ground state (12 atoms, 2×2×2 k-mesh, 380 eV cutoff, bands to 220 eV, 150 eV response cutoff): 7.6 min on 16 vCPUs (AMD EPYC).", "VASP, RPA@r²SCAN total energy at reduced cutoffs with its ground state, 2 runs (12 atoms, 380 eV cutoff, bands to 220 eV, 150 eV response cutoff): 8.4 min (3×3×3 k-mesh) and 84 min (4×4×4 k-mesh) on 32 vCPUs (AMD EPYC).", "Together these used 89 vCPU-hours."]}}